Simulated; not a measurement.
{"formula": "CsNpBr6", "space_group": "R-3m", "property": "relaxed structure and formation energy", "method": {"name": "r²SCAN+U (U = 1 eV on Np)", "program": "dft", "known_error": "On 18 oxides and halides of Np and Pu in our tests, each left out of the fit of its elements' energies, it missed measured formation enthalpies by 0.04 eV per atom on average, but, partly against estimated enthalpies, it put some halides 0.05 to 0.27 too low."}, "notes": ["A learned potential took the relaxation's first steps, and DFT finished it. No distortion of lower symmetry was looked for, except any that an order of spins or orbitals brings, so the crystal may be unstable against one.", "The values with spin–orbit coupling rest on a further run, with no atom moved and the spins started along c. All the others leave it out.", "The hull is built from a list of measured and predicted phases of these elements, in the same method. Most of those were relaxed by a learned potential and then loosely by DFT, which in a few left the potential's cell as it was.", "The energies of the metals with a U, and of O₂, F₂ and Cl₂, each have a shift that is fitted to measured formation enthalpies.", "In our tests on halides, partly against estimated enthalpies, the method favoured trivalent Np too much, by up to 0.25 eV per atom, which bears on the energy above the hull.", "The formation energy is relative to bcc Cs, Np's fitted energy and solid Br₂.", "Our list of phases has no other structure of this formula, so none was compared.", "The moments on neptunium are the spins alone, without the orbital moment, which opposes the spin and is usually as large or larger. The real moments on neptunium, and their order, may be quite different, or they may vanish.", "Neptunium has no stable isotope, so this crystal is radioactive.", "Its gap is called direct or indirect in the zone of the magnetic cell, which is twice as large as the crystal's primitive cell and folds its bands.", "The formation energy isn't corrected for spin–orbit coupling.", "In our tests on NpO₂ and PuO₂, the gap in r²SCAN+U was 0.9 to 1.4 eV too narrow (against the measured gaps in McCleskey et al., J. Appl. Phys. 113, 013515, 2013).", "r²SCAN+U can choose the wrong magnetic order, or give one to a crystal that really has none."], "caution": "Some of these results are doubtful; see the notes after them.", "values": {"formation_energy_eV_per_atom": -1.508, "energy_above_hull_meV_per_atom": 68, "band_gap_eV": 0.79, "gap_is_direct": false, "least_direct_gap_eV": 0.93, "density_g_per_cm3": 4.5, "volume_Å3_per_atom": 39.2, "magnetic_order": "antiferromagnetic", "kind_of_order_is_decided_in_this_method": true, "net_moment_μB_per_formula_unit": 0.0, "band_gap_with_spin_orbit_eV": 0.85, "dimensions_of_bonding": 3, "is_polar": false, "nearest_neighbours_Å": {"Np–Br": 2.69, "Cs–Br": 3.91}, "neighbours": {"Cs": "12 Br (6 at 3.91 and 6 at 3.95 Å)", "Np": "6 Br at 2.69 Å [NpBr₆ octahedron]", "Br": "1 Np at 2.69 Å and 2 Cs at 3.91 and 3.95 Å"}, "lowest_mixture_of_other_formulas": [{"formula": "Cs2NpBr6", "space_group": "I4/mmm", "share_of_atoms": 0.562, "formation_energy_eV_per_atom": -1.923, "structure_is_from": "the Materials Project"}, {"formula": "NpBr3", "space_group": "P6_3/m", "share_of_atoms": 0.25, "formation_energy_eV_per_atom": -1.975, "structure_is_by_analogy": true}, {"formula": "Br2", "share_of_atoms": 0.188}], "energy_above_that_mixture_meV_per_atom": 68}, "structure": {"cell": {"a": 10.635, "c": 9.604}, "sites": [["Cs", "3a", 0, 0, 0], ["Np", "3b", 0, 0, 0.5], ["Br", "18h", 0.1189, 0.8811, 0.6628]], "relaxed_in": "r²SCAN+U (U = 1 eV on Np)", "before_relaxation": {"source": "a calculated one from the Open Quantum Materials Database", "space_group": "R-3m", "cell": {"a": 10.865, "c": 9.773}, "sites": [["Cs", "3a", 0, 0, 0], ["Np", "3b", 0, 0, 0.5], ["Br", "18h", 0.116, 0.884, 0.6608]]}}, "notes_on_the_results": {"notes": ["The relaxed crystal is itself among the listed phases, one from OQMD.", "An order of the f orbitals strains the crystal by up to 0.8% and shifts atoms by up to 0.02 Å, which is averaged out in the structure that is given.", "Occupations of the f shells' natural orbitals, out of 1 for each spin, with U = 1 eV on Np: Np, majority 1.00 × 2, 0.45, 0.43, 0.17, 0.11, 0.09 and minority 0.14, 0.13 × 2, 0.07, 0.06, 0.04, 0.00. These 5f orbitals are found without spin–orbit coupling, which would mix them, so the real states are combinations of them.", "The electrons with a U may settle in several states, and this is the lowest that a search found in this cell. The orbitals with a U have less symmetry than the starting structure, and the atoms were free to follow."]}, "run_times": {"relaxation_and_ground_state": ["The learned potential PET-OMat, first guess at the structure, which DFT may not use (8 atoms): 8 s on 4 vCPUs (AMD EPYC).", "r²SCAN+U single point, 18 runs: from 20 s (8 atoms, 48 k-points, spin-polarised, light settings) to 83 s (8 atoms, 54 k-points, spin-polarised) on 4 vCPUs, summing to 13 min.", "r²SCAN+U single point, 4 runs (spin-polarised): from 11 s (16 atoms, 24 k-points, light settings) to 30 s (8 atoms, 144 k-points) on 16 vCPUs (AMD EPYC), summing to 68 s.", "r²SCAN+U search for the lowest filling of the orbitals, 3 runs (spin-polarised, light settings): from 18 s (16 atoms, 6 k-points) to 1.7 min (8 atoms, 2×2×2 k-mesh) on 4 vCPUs (AMD EPYC), summing to 2.4 min.", "r²SCAN+U relaxation, 7 runs (spin-polarised): from 48 s (8 atoms, 144 k-points, 2 steps) to 3.6 min (16 atoms, 72 k-points, 2 steps) on 16 vCPUs, summing to 13 min.", "r²SCAN+U single point with band energies, 3 runs (16 atoms, spin-polarised): from 27 s (24 k-points, bands at 15 k-points) to 75 s (72 k-points, bands at 129 k-points) on 16 vCPUs (AMD EPYC), summing to 2.7 min.", "r²SCAN+U+SOC single point with band energies (16 atoms, 24 k-points, bands at 15 k-points): 4.7 min on 16 vCPUs (AMD EPYC).", "Together these used 6.7 vCPU-hours."]}}